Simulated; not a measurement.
{"formula": "SrScAsO", "space_group": "Pmc2_1", "property": "orbital make-up of the electronic states", "method": {"name": "r²SCAN, with Löwdin's projections of the states", "program": "our DFT code", "known_error": "In our tests on 61 crystals, our DFT code and VASP agreed within 0.05 eV on a centre and 1 point on a share nine times in ten, but another choice of orbitals often changes a share by 10 to 60% of itself, and typically moves a centre by 0.1 eV, or by 0.3 for an early metal's d and 0.7 for a metal's p."}, "notes": ["Our DFT code projects the states on free atoms' orbitals, made orthogonal by Löwdin's method, and our own script averages over energy, so counts and shares are approximate.", "A shell's centre is the mean energy of the middle 80% of its filled states, over all its element's atoms, and its marks are the means around their 10% and 90% points. Its count includes its share of the bonds, so a formally empty shell has one too.", "What a shell has below the lowest energy that is counted, as in the 2s bands of N, O and F, is left out, so its count can be short.", "Energies are from the valence-band top, and states are counted down to −12 eV, or −17 for As 4s. A shell may have gaps between its marks, so its centre is a mean and needn't be a level. Weight in a distant band can pull a mark far out, and the centre too.", "The shares of the highest filled and the lowest empty state are means over any states that are degenerate with them. Those within 0.3 eV can differ, since a flatter band nearby can outweigh that state.", "The rest of the states lies in shells that aren't named, such as most elements' outer s, or in no orbital, as between the atoms. Most metals' empty p shells aren't projected on, so their neighbours' counts and shares take in part of that weight.", "The empty d shell of Sr is projected on for the shares, and not for the counts.", "The d shells of Sr and Sc are wide enough to take in part of the neighbours' states, so their weight in the filled states can be too high.", "The remaining notes are on the crystal's structure and ground state.", "The gap in r²SCAN is typically 20 to 30% too narrow, by our tests."], "structure": {"cell": {"a": 4.547, "b": 6.989, "c": 6.239}, "sites": [["Sr", "2a", 0, 0.2118, 0], ["Sc", "2b", 0.5, 0.3942, 0.3922], ["As", "2a", 0, 0.238, 0.5073], ["O", "2b", 0.5, 0.3673, 0.0684]], "relaxed_in": "r²SCAN", "starting_structure": "a calculated one from the Open Quantum Materials Database"}, "values": {"filled_shells": {"Sc 3d": {"electrons_per_atom": 1.5, "centre_eV": -2.73, "lower_mark_eV": -5.6, "upper_mark_eV": -0.8}, "As 4s": {"electrons_per_atom": 1.7, "centre_eV": -9.38, "lower_mark_eV": -9.5, "upper_mark_eV": -9.2}, "As 4p": {"electrons_per_atom": 4.6, "centre_eV": -1.2, "lower_mark_eV": -1.9, "upper_mark_eV": -0.6}, "O 2p": {"electrons_per_atom": 5.1, "centre_eV": -4.04, "lower_mark_eV": -4.6, "upper_mark_eV": -3.5}}, "shares_within_0.3_eV_of_the_valence_band_top_percent": {"As 4p": 80, "Sc 3d": 8, "Sr 4d": 7, "O 2p": 2, "the rest": 2}, "shares_within_0.3_eV_of_the_conduction_band_bottom_percent": {"Sc 3d": 63, "Sr 4d": 27, "As 4p": 3, "O 2p": 2, "the rest": 5}, "shares_of_the_highest_filled_state_percent": {"As 4p": 88, "Sc 3d": 5, "Sr 4d": 2, "O 2p": 1, "the rest": 2}, "shares_of_the_lowest_empty_state_percent": {"Sc 3d": 60, "Sr 4d": 33, "O 2p": 2, "As 4p": 2, "the rest": 3}}, "ground_state": {"method": "r²SCAN", "program": "our DFT code", "energy_above_hull_meV_per_atom": 126, "magnetic_order": "none"}, "run_times": {"this_property": ["Our DFT code, r²SCAN single point with density of states, 2 runs (8 atoms, 96 k-points, 864-point k-mesh for the density of states): 23 to 24 s each on 16 vCPUs (AMD EPYC).", "Of these, the runs added for the analysis of the shells (methods run: r²SCAN) used 6.4 vCPU-minutes.", "Of these, the runs added for the analysis of the band edges (methods run: r²SCAN) used 6.1 vCPU-minutes.", "A calculation may also rest on runs that weren't added for it."]}}